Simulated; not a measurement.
{"formula": "Fr2AmO4", "space_group": "I4/mmm", "property": "magnetic ground state among collinear orders", "method": {"name": "r²SCAN", "program": "dft", "known_error": "On compounds of Ce, Yb and the actinides in our tests, it told rightly whether a magnet has a net moment or is an antiferromagnet in 29 of 41, and gave moments to 30 of 43 that have no magnetic order."}, "notes": ["The moments are spins alone, and a site's is that within a sphere whose radius is about 0.4 of its atom's shortest bond.", "A label such as O1 counts that element's sites, in the structure's order.", "The values with spin–orbit coupling rest on a further run, with no atom moved and the spins started along c. All the others leave it out.", "Rough estimates, from structures that learned potentials relaxed, put some other structures of this formula higher, and DFT didn't calculate them.", "Nearly all the compounds of Am and Fr from which the hull is built are copies of like elements' compounds, so a missing competing phase is likelier than usual.", "A partly filled 5f shell has several states in r²SCAN, and a calculation can end in one that is up to 0.1 eV per atom above the lowest, with another gap and another ranking of the magnetic orders. In our tests against measurement, r²SCAN bound trivalent americium too weakly, by about 0.8 eV for each Am atom, and tetravalent by 0.4. So it can make americium divalent where it really isn't.", "The moments on americium are the spins alone, without the orbital moment. In trivalent americium, the usual kind, the orbital moment cancels the spin, so americium may really have no moment.", "r²SCAN puts the filled 5f levels of americium too high and the empty ones too low, so the real gap may be much wider than r²SCAN's, as it was by 1.5 to 2 eV in our tests of three dioxides."], "caution": "Some of these results are doubtful; see the notes after them.", "values": {"magnetic_order": "antiferromagnetic", "kind_of_order_is_decided_in_this_method": false, "net_moment_μB_per_formula_unit": 0.0, "site_moments_μB": {"Am": [2.89, -2.89], "O1": [0.13, -0.13, 0.0], "O2": [0.18, -0.18]}, "with_spin_orbit": {"sizes_of_spin_moments_μB": {"Am": 2.7, "O": {"from": 0.0, "to": 0.16}}}, "without_it_on_the_same_k_points": {"sizes_of_spin_moments_μB": {"Am": 2.89, "O": {"from": 0.0, "to": 0.18}}}, "list_of_orders": [{"order": "the ground state's order (spins opposed in half of the Am–Am pairs at 4.42 Å and half at 8.30 Å)", "energy_meV_per_magnetic_atom": -24}, {"order": "spins opposed in all of the Am–Am pairs at 4.42 Å and half at 8.30 Å", "energy_meV_per_magnetic_atom": -1.4}, {"order": "parallel spins", "energy_meV_per_magnetic_atom": 0}, {"order": "spins opposed in none of the Am–Am pairs at 4.42 Å and all at 8.30 Å", "energy_meV_per_magnetic_atom": 0.0}]}, "structure": {"cell": {"a": 4.428, "c": 15.329}, "sites": [["Fr", "4e", 0, 0, 0.3496], ["Am", "2a", 0, 0, 0], ["O", "4c", 0, 0.5, 0], ["O", "4e", 0, 0, 0.1217]], "relaxed_in": "r²SCAN", "starting_structure": "a guess, made by putting other elements into another crystal's structure, with its cell estimated from like compounds, by learned potentials and a fit to DFT's volumes"}, "ground_state": {"method": "r²SCAN", "program": "dft", "energy_above_hull_meV_per_atom": 0}, "notes_on_the_results": {"notes": ["By their coarse meshes of k-points, the list's energies can be several meV off.", "The magnetic order is undecided, since the states that were compared may fill their orbitals differently. The values are for the one that ends lowest. Spins are opposed in half of the Am–Am pairs at 4.43 Å and in all at 6.26 Å. The spins form alternating (101) layers, 4.3 Å apart. The pairs that O bridges at over 140° are Am–O–Am at 4.43 Å (180°), half opposed.", "This is the lowest state found from eight collinear starts. The list's distances and energies, per Am, are from rougher runs with fewer k-points, on the structure relaxed from parallel spins. With the two compared states relaxed and with the full k-points, this state lies 29 meV per Am below parallel spins. In the list, the states at 0 and 0.0 are metals.", "The starting structure's symmetry leaves electrons in a partly filled degenerate level, which this order's lower symmetry splits. Parallel spins weren't found with it split alike, so the difference between the two isn't a coupling of spins alone.", "Spin–orbit coupling, which the search of orders leaves out, splits an f shell's levels by itself, so the real crystal may gain nothing by distorting."]}}